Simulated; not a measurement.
{"formula": "Ba2FeO4", "space_group": "P2_1/c", "property": "magnetic ordering temperature, exchange couplings and magnons", "method": {"name": "r²SCAN+U (U = 2.5 eV on Fe) fit to collinear orders' energies, with a classical Monte Carlo", "program": "The DFT code and UppASD 6.0.2", "known_error": "On oxides and fluorides with a U it was mostly too low, and came within a quarter of the measured ordering temperature for 7 of 9 in our first test but only 1 of 11 in a second, where it gave 0.1 to 2 times the measured one, and it was far too high for a ferromagnetic iodide."}, "notes": ["These values belong to the calculated collinear order, which may well not be the real one, and another order would have others.", "The couplings are from the energies of collinear orders, with the relaxed crystal held. 21 runs were made, in cells of up to 56 atoms. The k-meshes have 12 to 24 points.", "The model leaves out anisotropy, which can hold a collinear order against a small gain.", "The Curie–Weiss temperature is much rougher than an ordering temperature, and can have the wrong sign where couplings compete.", "A coupling's neighbours are the number of such pairs that an atom of its first site has, on average.", "With the same couplings, quantum spins S would have mean-field and Curie–Weiss temperatures (S + 1)/S times as large as these classical ones.", "With a U the couplings and magnons may still be too strong. Classical spins order too low, which can hide that in the temperature.", "The remaining notes are on the crystal's structure and ground state.", "A real form can lie above another if it is made at high pressure or temperature. DFT can also misrank two forms, as r²SCAN puts rutile above anatase, and hcp Co above bcc.", "In our tests on oxides, the gap in r²SCAN with a U missed measured ones by 0.5 eV on average, and was about as often too wide as too narrow.", "r²SCAN+U can choose the wrong magnetic order, or give one to a crystal that really has none."], "caution": "Some of these results are doubtful; see the notes after them.", "values": {"neel_temperature_K": null, "mean_field_temperature_K": null, "curie_weiss_temperature_K": -12, "model_keeps_the_order": false, "magnon_bandwidth_meV": null, "mean_spins_with_what_they_induce_μB": {"Fe": 4.0}, "chief_couplings": [{"pair": "Fe–Fe", "distance_Å": 4.75, "neighbours": 1, "spins": "parallel", "J_meV": -0.4}, {"pair": "Fe–Fe", "distance_Å": 5.02, "neighbours": 1, "spins": "opposed", "J_meV": -0.15}, {"pair": "Fe–Fe", "distance_Å": 5.1, "neighbours": 2, "spins": "opposed", "J_meV": 0.48}, {"pair": "Fe–Fe", "distance_Å": 5.41, "neighbours": 1, "spins": "parallel", "J_meV": -0.82}, {"pair": "Fe–Fe", "distance_Å": 5.64, "neighbours": 1, "spins": "opposed", "J_meV": -2.07}, {"pair": "Fe–Fe", "distance_Å": 5.76, "neighbours": 2, "spins": "opposed", "J_meV": 0.24}, {"pair": "Fe–Fe", "distance_Å": 6.11, "neighbours": 2, "spins": "parallel", "J_meV": 0.09}, {"pair": "Fe–Fe", "distance_Å": 6.14, "neighbours": 2, "spins": "opposed", "J_meV": -1.88}, {"pair": "Fe–Fe", "distance_Å": 7.67, "neighbours": 2, "spins": "parallel", "J_meV": -0.16}, {"pair": "Fe–Fe", "distance_Å": 7.88, "neighbours": 2, "spins": "parallel", "J_meV": 1.37}]}, "structure": {"cell": {"a": 6.136, "b": 7.672, "c": 11.484, "beta": 118.31}, "sites": [["Ba", "4e", 0.0251, 0.0065, 0.3032], ["Ba", "4e", 0.3213, 0.6536, 0.5782], ["Fe", "4e", 0.3414, 0.2218, 0.5836], ["O", "4e", 0.1294, 0.1871, 0.1324], ["O", "4e", 0.2429, 0.1639, 0.929], ["O", "4e", 0.3114, 0.5056, 0.1016], ["O", "4e", 0.3326, 0.7433, 0.3387]], "relaxed_in": "r²SCAN+U (U = 2.5 eV on Fe)", "starting_structure": "a measured one from the Crystallography Open Database"}, "ground_state": {"method": "r²SCAN+U", "program": "dft", "energy_above_hull_meV_per_atom": 34, "magnetic_order": "antiferromagnetic"}, "notes_on_the_results": {"notes": ["They are fitted to E = −Σ J e·e over pairs of unit vectors, so a positive J favours parallel spins. There are 12 couplings, out to 9.2 Å, which take in those of longer bonds. Of the couplings, 2 are too small to tell from none, and taken as none. The fit has no separate term for one bond within that reach. The fit misses the energies by 0.01 meV per spin, where those energies span 8.9 meV per spin.", "All of one atom's couplings add up to: Fe +5.93 meV. In such a sum each counts as positive where it favours this order. In the model, parallel spins lie 4.6 meV per spin above this order, with the structure held.", "Cooled in UppASD, the model ends in a spiral or canted state, 0.11 meV per spin below this order. That gain is 3.7% of the cooled state's energy. In that state the Fe–Fe pairs at 4.75 Å that are parallel in this order have a mean cosine of −0.52, and the Fe–Fe pairs at 7.88 Å that are parallel in this order have a mean cosine of +0.65.", "In a classical Monte Carlo (UppASD) the cooled state orders at 10.0 K, against 24 K in mean field. Since that state isn't the collinear order that was calculated, neither of its temperatures is given as a value.", "The remaining notes are on the crystal's structure and ground state.", "The crystal lies 34 meV per atom above another structure of this formula, one from our own calculations in space group Cmce."]}, "run_times": {"this_property": ["r²SCAN+U single point, 21 runs (spin-polarised): from 11 s (28 atoms, 24 k-points) to 32 s (56 atoms, 12 k-points) on 16 vCPUs (AMD EPYC), summing to 7.6 min.", "UppASD, classical Heisenberg Monte Carlo temperature scan with the model's ground state (8 spins and 64 couplings per cell, supercells of some thousands of spins): 27 s on 16 vCPUs (AMD EPYC).", "Together these used 2.1 vCPU-hours."]}}